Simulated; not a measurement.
{"formula": "La2Be2O5", "space_group": "C2/c", "property": "electronic permittivity and Born charges", "method": {"name": "HSE06 perturbation theory, with the ions held, on the structure from r²SCAN", "program": "dft", "known_error": "In our tests of HSE06 on 19 crystals without moments, the electronic permittivity was typically 2% from the measured one, and at worst 35% too low."}, "notes": ["The indices and the reflectance, at normal incidence, hold well below the gap and above the vibrations, and the polarisability is by Clausius and Mossotti's relation. A single permittivity is a mean over directions, and the single index and the reflectance follow from the mean electronic permittivity. The principal indices are listed lowest first, and the birefringence is their spread.", "Tensors have x along a and y in the plane of a and b, and a Born tensor is that of the atom at its site's listed position, with a row for each direction of the field. An element's sites are numbered in the structure's order.", "The structure's stability wasn't tested in HSE06.", "The remaining notes are on the crystal's structure and ground state.", "The gap in r²SCAN is typically 20 to 30% too narrow, by our tests."], "values": {"electronic_permittivity": 4.01, "refractive_index": 2.0, "principal_refractive_indices": [1.966, 2.0, 2.039], "birefringence": 0.073, "reflectance_below_the_gap": 0.111, "electronic_polarisability_Å3_per_formula_unit": 12.3, "electronic_permittivity_tensor": [[3.96, 0, -0.14], [0, 4.0, 0], [-0.14, 0, 4.07]], "born_charges_e": [{"site": "La", "mean": 4.15, "tensor": [[4.01, 0.28, -0.33], [0.15, 4.09, 0.11], [-0.33, 0.17, 4.35]]}, {"site": "Be", "mean": 1.83, "tensor": [[1.9, -0.11, -0.11], [-0.15, 1.88, -0.05], [-0.08, 0.04, 1.72]]}, {"site": "O1", "mean": -2.38, "tensor": [[-2.53, -0.02, 0.5], [-0.12, -2.52, 0.04], [0.39, 0.04, -2.08]]}, {"site": "O2", "mean": -2.38, "tensor": [[-2.42, -0.08, -0.12], [0.02, -2.45, -0.17], [-0.12, -0.19, -2.26]]}, {"site": "O3", "mean": -2.4, "tensor": [[-2.5, 0, 0.08], [0, -2.25, 0], [0.08, 0, -2.46]]}, {"site": "O4", "mean": -2.4, "tensor": [[-2.18, -0.24, 0.22], [-0.23, -2.36, 0.18], [0.23, 0.26, -2.67]]}]}, "structure": {"cell": {"a": 7.533, "b": 7.35, "c": 7.432, "beta": 91.55}, "sites": [["La", "8f", 0.2369, 0.4646, 0.6957], ["Be", "8f", 0.0306, 0.2175, 0.9696], ["O", "4a", 0, 0, 0], ["O", "4c", 0.25, 0.25, 0], ["O", "4e", 0, 0.7492, 0.25], ["O", "8f", 0.0982, 0.3434, 0.4167]], "relaxed_in": "r²SCAN", "starting_structure": "a calculated one from the Materials Project"}, "ground_state": {"method": "r²SCAN", "program": "dft", "energy_above_hull_meV_per_atom": 10, "magnetic_order": "none"}, "run_times": {"this_property": ["HSE06 single point (18 atoms, 16 k-points): 12 s on 16 vCPUs (AMD EPYC).", "HSE06 DFPT permittivity and Born charges with their ground state (18 atoms, 16 k-points, further k-points of its own for the field's response): 47 s on 16 vCPUs (AMD EPYC).", "Together these used 16 vCPU-minutes."]}}